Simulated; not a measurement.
{"formula": "In2Ta3Se6", "space_group": "P-6m2", "property": "optical response and colour of a metal", "method": {"name": "r²SCAN+rVV10", "program": "dft", "known_error": "In our tests on 21 metals, its reflectance near 633 nm missed the measured one by 4 percentage points in the median, but by 19 to 28 in copper, TiN and AuAl₂, and in an earlier test by 38 in VN."}, "notes": ["The spectrum is that of independent particles, without local fields or spin–orbit coupling. The free electrons' damping isn't calculated, but taken as 0.1 eV. The transitions between bands are smeared by 0.1 eV, and their lifetimes, which would smooth peaks and dips, are left out.", "A reflectance is a flat surface's at normal incidence, and the colour is that of its mirror reflection in daylight. They and ε are means over polarisations. The film is free-standing and has that mean ε, and the sunlight is AM1.5G. The sphere is far smaller than the wavelength, and a value for a range is a mean over photon energy.", "Local fields would change ε most for light polarised perpendicular to its layers.", "The lowest plasmon is taken as the first energy at which ε₁ rises through zero with an ε₂ under 2, or under 5 if that zero is sharp. The strongest peak of energy loss can lie far higher. Over 8 eV ε₁ often grazes zero, so the plasmon can be many eV wide, and another zero could have counted. Its energy hasn't been tested against measurement."], "caution": "The crystal's structure or ground state is in some doubt; see the notes after the results.", "values": {"unscreened_plasma_energy_of_free_electrons_eV": 1.88, "least_unscreened_plasma_energy_over_polarisations_eV": 1.29, "polarisation_of_plasmon_and_onset": "across c", "lowest_plasmon_eV": 19.86, "interband_onset_eV": null, "reflectance_percent": {"450 nm": 47, "550 nm": 38, "633 nm": 36, "650 nm": 37}, "permittivity_at_633_nm": {"ε1": 9.6, "ε2": 8.7}, "interband_ε2": {"0.5 eV": 33, "0.75 eV": 24, "1 eV": 14, "1.25 eV": 10, "1.5 eV": 4.5, "2 eV": 8.2, "3 eV": 11, "5 eV": 14}, "colour_CIELAB": {"L*": 68, "a*": 0, "b*": -8, "C*": 8}, "sunlight_absorbed_by_an_opaque_piece_percent": 60, "daylight_through_a_10_nm_film_percent": 38, "width_of_hyperbolic_range_eV": 0.0, "absorption_of_a_small_sphere_in_water_um2_per_um3": {"400 to 700 nm": 9.7, "700 to 1350 nm": 6.2}, "mean_interband_ε2_from_800_to_2500_nm": 16}, "structure": {"cell": {"a": 3.461, "c": 23.899}, "sites": [["In", "2g", 0, 0, 0.1802], ["Ta", "1a", 0, 0, 0], ["Ta", "2g", 0, 0, 0.3553], ["Se", "2h", "1/3", "2/3", 0.0695], ["Se", "2h", "1/3", "2/3", 0.2853], ["Se", "2h", "1/3", "2/3", 0.4239]], "relaxed_in": "r²SCAN+rVV10", "starting_structure": "a calculated one from the Materials Project"}, "ground_state": {"method": "r²SCAN+rVV10", "program": "dft", "energy_above_hull_meV_per_atom": 17, "magnetic_order": "none"}, "notes_on_the_results": {"notes": ["The free electrons' plasma energy is 1.88 eV (2.1 across c and 1.3 along c). The plasmon is given for light polarised across c, where the crystal conducts best. That polarisation's ε₁ first rises through zero at 0.33 eV, but with an ε₂ of 24 that is too damped to count as a plasmon. The lowest zero that is sharp, or has little loss, is the plasmon at 19.86 eV.", "Up to 8 eV, the mean ε₂ of the transitions between bands has local peaks of 35 at 0.6 eV, 17 at 2.7 eV and 14 at 4.7 eV. For light polarised across c, the ε₂ of the transitions between bands is already over 1 at 0.3 eV, the lowest energy that is looked at, so no onset is given. A clear window, in which it stays under 1 just above the plasmon, is looked for only where the plasmon lies under 5 eV.", "At 633 nm, depending on the polarisation, it reflects 38% across c and 32% along c, a contrast of 6 points.", "Between 0.5 and 5 eV, a small sphere of it in water absorbs with its most prominent peak at 1.32 eV, where its cross-section for each volume is 9.9 μm² per μm³ and ε is 3.4 + 7.6i for the polarisation that absorbs most. By 5 eV that cross-section has risen further, to 39. The sphere's plasmon needs ε₁ near −3.5 and a small ε₂.", "From 4.79 eV to 5.24 eV, ε₁ is negative for one polarisation and positive for another, and that is the widest of several such stretches. But to count as hyperbolic it has to be larger in size than ε₂ in both, and no such range is 0.05 eV wide. Within that stretch it comes nearest at 5.02 eV, where ε is −0.99 + 11i across c and 1.8 + 18i along c.", "The remaining notes are on the crystal's structure and ground state.", "The crystal's relaxation moved far from the starting structure.", "Another structure of this formula, one built by analogy with a form of In₂Ta₃S₆, in space group R32, lies 14 meV per atom below the crystal."]}, "run_times": {"this_property": ["r²SCAN+rVV10 single point with independent-particle optics (11 atoms, 338 k-points, 166 bands, k·p interpolation between the k-points): 1.8 min on 4 vCPUs (Intel Xeon)."]}}